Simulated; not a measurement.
{"formula": "BaUTiO6", "space_group": "P2_1/c", "property": "surface energy and band edges", "of": {"face": "(0 0 1)", "termination": "O, with TiO at 0.64 Å beneath it as cut"}, "method": {"name": "r²SCAN on a slab, with HSE06 for the band edges that are marked so", "program": "dft", "known_error": "In our tests on ten faces, ionisation energies were on average 0.4 eV off in HSE06 and 0.8 in r²SCAN, and up to 1.1 and 1.7 too low (MgO), and seven faces' affinities 0.3 and 0.4 eV off on average, and up to 0.9 and 1.2; the surface energy is untested."}, "notes": ["The cut isn't flat, but goes round some atoms.", "The cut breaks 7.2 Ba–O (2.67 to 3.13 Å), 3.6 Ti–O (1.97 Å) and 3.6 U–O (2.28 Å) bonds per nm², besides 1.8 Ba–O (3.45 Å) contacts, for the two new faces together.", "The slab is bare and stoichiometric. A learned potential (PET-OMat) chose its cut and starting positions, from which r²SCAN relaxed it, with its middle held. A reconstruction may have been missed.", "The remaining notes are on the crystal's structure and ground state.", "Where empty 5f levels set the gap, that in r²SCAN can be far narrower than a hybrid functional's, and we haven't tested it against measurement.", "With spin–orbit coupling a gap in r²SCAN is usually too narrow, so it needn't be nearer the real one than the gap without."], "caution": "The crystal's structure or ground state is in some doubt; see the notes after the results.", "structure": {"cell": {"a": 6.489, "b": 8.605, "c": 10.25, "beta": 103.37}, "sites": [["Ba", "4e", 0.0374, 0.2335, 0.3418], ["U", "4e", 0.4764, 0.0178, 0.178], ["Ti", "4e", 0.3857, 0.6515, 0.951], ["O", "4e", 0.1214, 0.6613, 0.9475], ["O", "4e", 0.1861, 0.0418, 0.1271], ["O", "4e", 0.2332, 0.0099, 0.7635], ["O", "4e", 0.4169, 0.7151, 0.7774], ["O", "4e", 0.4266, 0.0612, 0.3875], ["O", "4e", 0.4903, 0.1509, 0.9868]], "relaxed_in": "r²SCAN", "starting_structure": "a measured one from the Crystallography Open Database", "slab": {"atoms": 108, "thickness_A": 29.9, "surface_cell": {"a": 6.49, "b": 8.61, "gamma": 90.0}}}, "values": {"surface_energy_J_per_m2": 0.91, "ionisation_energy_eV": 6.33, "electron_affinity_eV": 4.02, "ionisation_energy_hse06_eV": 7.13, "electron_affinity_hse06_eV": 3.25, "gap_at_face_eV": 2.31, "tensile_surface_stress_averaged_over_directions_N_per_m": 0.1, "outer_atoms_move_out_from_slab_middle_A": {"O": -0.17}}, "ground_state": {"method": "r²SCAN", "program": "dft", "energy_above_hull_meV_per_atom": 0, "magnetic_order": "none"}, "notes_on_the_results": {"notes": ["The band edges in HSE06 rest on its gap for the crystal, of 3.87 eV. Spin–orbit coupling, which is left out, may narrow this gap, as it does those of UO₃'s forms by 0.4 to 1.0 eV (Wei et al., 2025). Without it, HSE06's gaps for four of those are 0.3 to 1.3 eV wider than the measured ones. A uranyl group also absorbs light from about 2.5 eV (Skrodzki et al., 2018, Sci. Rep. 8, 11629), by an excitation within the group, which a band gap leaves out.", "The values leave out spin–orbit coupling, which takes the crystal's gap from 2.31 to 1.99 eV, and can move both band edges.", "Another cut of this face gives 0.89 J/m².", "The remaining notes are on the crystal's structure and ground state.", "The ground state's band edges weren't searched for again with spin–orbit coupling, so its gap with that may be too wide."]}, "run_times": {"this_property": ["The learned potential PET-OMat, first guess at the structure, which DFT may not use (36 atoms): 11 s on 4 vCPUs (AMD EPYC).", "The learned potential PET-OMat, screening and relaxations of candidate slabs, 4 runs: from 1.7 min (at most 128 atoms, 1 face) to 15 min (at most 128 atoms, 13 faces) on 16 vCPUs (AMD EPYC), summing to 25 min.", "r²SCAN relaxation in a fixed cell, 12 runs (cell with vacuum): from 69 s (72 atoms, 4 k-points, 7 steps) to 4.1 min (108 atoms, 6 k-points, 8 steps) on 16 vCPUs (Intel Xeon), summing to 24 min.", "r²SCAN single point, 20 runs: from 15 s (36 atoms, 36 k-points) to 2.9 min (108 atoms, 12 k-points, cell with vacuum) on 16 vCPUs (Intel Xeon), summing to 22 min.", "r²SCAN single point (36 atoms, 24 k-points): 41 s on 4 vCPUs (Intel Xeon).", "r²SCAN single point with band energies, 7 runs: from 17 s (36 atoms, 24 k-points, bands at 1 k-point) to 5.6 min (108 atoms, 12 k-points, bands at 16 k-points, cell with vacuum) on 16 vCPUs (Intel Xeon), summing to 19 min.", "r²SCAN single point with band energies (36 atoms, 16 k-points, bands at 1 k-point): 51 s on 4 vCPUs (Intel Xeon).", "HSE06 single point with band energies (36 atoms, 24 k-points, bands at 1 k-point): 6.5 min on 32 vCPUs (Intel Xeon).", "HSE06 single point, 5 runs (72 atoms, cell with vacuum): from 24 min (2 k-points) to 59 min (4 k-points) on 32 vCPUs (Intel Xeon), summing to 3.6 h.", "HSE06 single point (72 atoms, 2 k-points, cell with vacuum): 2.4 h on 16 vCPUs (Intel Xeon).", "Together these used 180 vCPU-hours.", "These runs were for 6 cuts of its faces together."]}}